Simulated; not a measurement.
{"formula": "NiCu3Al2", "space_group": "Cmmm", "property": "electric field gradients and quadrupole couplings", "method": {"name": "r²SCAN", "program": "our DFT code", "known_error": "In our tests on 74 crystals, 83 quadrupole couplings of various elements lay typically 10% from the measured ones, and within 25% four times in five, though small ones can be far off."}, "notes": ["The gradients are for atoms at rest. Vzz is the tensor's principal value of largest size. A coupling is the size of eQVzz/h, for the isotope's tabulated quadrupole moment Q (Stone, IAEA, INDC(NDS)-0833, 2021). A site's number counts its element's sites in the structure's order.", "The gradient at Ni is less sure than the known error says. In our repeats of gradients over 0.3 × 10²¹ V/m² that passed our other checks, our DFT code's and VASP's sizes differed by over a quarter at 17 of 48 sites of Ni and 12 of 44 of Ir, against 4% of all others."], "caution": "Some of these results are doubtful; see the notes after them.", "structure": {"cell": {"a": 3.828, "b": 11.252, "c": 3.368}, "sites": [["Ni", "2a", 0, 0, 0], ["Cu", "2c", 0.5, 0, 0.5], ["Cu", "4i", 0, 0.3324, 0], ["Al", "4j", 0, 0.1561, 0.5]], "relaxed_in": "r²SCAN", "starting_structure": "a calculated one from the Alexandria database"}, "values": {"sites": {"Ni": {"Vzz_1e21_V_per_m2": -3.2, "asymmetry": 0.51, "isotope": "61Ni", "quadrupole_coupling_size_MHz": 12.5, "highest_NQR_line_MHz": 6.54}, "Cu1": {"Vzz_1e21_V_per_m2": 2.14, "asymmetry": 0.72, "Vzz_axis": "along b", "isotope": "63Cu", "quadrupole_coupling_size_MHz": 11.4, "highest_NQR_line_MHz": 6.18}, "Cu2": {"Vzz_1e21_V_per_m2": 2.39, "asymmetry": 0.9, "Vzz_axis": "along c", "isotope": "63Cu", "quadrupole_coupling_size_MHz": 12.7, "highest_NQR_line_MHz": 7.15}, "Al": {"Vzz_1e21_V_per_m2": -0.4, "asymmetry": 0.23, "isotope": "27Al", "quadrupole_coupling_size_MHz": 1.4, "highest_NQR_line_MHz": 0.416}}}, "ground_state": {"method": "r²SCAN", "program": "our DFT code", "energy_above_hull_meV_per_atom": 88, "magnetic_order": "none"}, "notes_on_the_results": {"notes": ["By Löwdin's projections, Cu1's d orbitals hold 9.74 electrons, and dxy + dx²−y² − (dxz + dyz)/2 − dz² is +0.01, with z along the axis of Vzz; Cu2's d orbitals hold 9.72 electrons, and dxy + dx²−y² − (dxz + dyz)/2 − dz² is +0.01, with z along the axis of Vzz. These counts move charge from anions to cations, so they compare only between sites with like neighbours, and to about 0.03 electron. A positive imbalance makes Vzz more positive, but uneven p orbitals, which aren't counted, often outweigh it.", "At Ni and Al, a coarser mesh of k-points may change the gradient by up to a quarter, or by 0.04 × 10²¹ V/m² where it is small.", "Where the asymmetry is near 1, Vzz's sign and axis say little."]}, "run_times": {"this_property": ["Our DFT code, r²SCAN single point with electric field gradients (6 atoms, 5,100 k-points): 19 s on 16 vCPUs (Intel Xeon).", "Our DFT code, r²SCAN single point with electric field gradients (6 atoms, 2,496 k-points): 71 s on 4 vCPUs (Intel Xeon).", "Our DFT code, r²SCAN single point (6 atoms, 1,200 k-points): 60 s on 4 vCPUs (Intel Xeon).", "Together these used 14 vCPU-minutes."]}}